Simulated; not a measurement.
{"material": "amorphous Al₀.₉Hf₀.₁O₁.₅₅ on 4H-SiC", "family": "amorphous insulators on GaN and silicon carbide", "design": {"channel": "4H-SiC", "host": "Al", "guest": "Hf", "share": 0.1, "nitrogen": 0}, "what": "one cell of amorphous Al₀.₉Hf₀.₁O₁.₅₅", "formula": "Al42Hf5O73", "method": "Quenched from the melt with the learned potential PET-MAD, which also gave the vibrations, and relaxed with its cell in r²SCAN (our DFT code). The gap with vibrations is from one snapshot, so its difference from the gap at rest is noisy. A gap is at Γ. It passes over one filled level for every 20 anions, and up to as many empty ones that are spread over fewer than ten atoms. Our DFT code is version 0.2.0, and VASP is version 6.6.1, in our patched build r10. PET-MAD gives forces in two ways, as the gradient of its energy and by a quicker direct prediction, which needn't agree with it. This cell was quenched with the gradient, and the glasses in the method's own check against measurements with the direct forces. The optical permittivity is from r²SCAN in VASP.", "check_against_measurements": {"summary": "Barriers for holes were compared with 18 photoemission values from three groups, mostly of simple oxides on GaN. A change of insulator within one group's values was 0.63 eV off, against 1.03 eV for predicting no change, but among the metal oxides alone it was hardly better than predicting no change. Barriers for electrons failed the same check (1.6 eV off, no better than no change), and oxynitrides, the interface's own dipole and the other properties are unchecked.", "properties": {"barrier for holes": {"bar": "missed, with an error in a change of 0.63 eV, where 0.5 was allowed and predicting no change gives 1.03", "least_change_taken_as_resolved": "0.65 eV"}}, "failed": {"barrier for electrons": "an error in a change of 1.63 eV, against a bar of 0.50 and 1.60 for predicting no change"}}, "known_limit": "Against 12 measured cases on GaN and SiC, ten of this method's conduction edges were within about 0.8 eV, as often high as low. MgO's was about 3 eV too low, and that of an oxide of Al and Ti 1.5 eV too high. So a change in the barrier for electrons between insulators was no better than predicting none.", "caveats": ["By our own rule, a cell is partly crystallised if its cations' strongest Bragg peak is over half a perfect crystal's. Glassy ones have 0.15 to 0.4 of it, and some lie between.", "The hybrid's gaps of these glasses can miss those of real films by about 2 eV either way. Silica's is 9.9 eV against a measured 8.9 (Afanas'ev and Stesmans, 2000), and MgO's barriers on GaN are 2.3 eV for holes and 0.1 for electrons, against a measured 1.2 and 2.8 (Supardan and colleagues, 2019)."], "quench_ps": 14.1, "partly_crystallised": false, "density_g_cm3": 3.953, "optical_permittivity_zz": 2.939, "gap_ev": {"r2scan": 4.507, "hse06": 5.562, "dielectric_dependent_pbe0": 7.213, "dielectric_dependent_pbe0_with_vibrations": 6.941}, "cations": {"Al": {"anions_around": 4.667, "median_bond_angstrom": 1.816}, "Hf": {"anions_around": 6.8, "median_bond_angstrom": 2.123}}, "largest_force_left_ev_angstrom": 0.024, "structure_from_learned_potential": {"lattice_angstrom": [[11.023, 0.0, 0.0], [0.0, 11.023, 0.0], [0.0, 0.0, 11.023]], "sites_fractional": [["Al", 0.1791, 0.1854, 0.4371], ["O", 0.1151, 0.1268, 0.7983], ["Al", 0.6306, 0.4729, 0.7139], ["O", 0.6713, 0.2601, 0.3055], ["O", 0.3966, 0.7219, 0.5684], ["O", 0.0479, 0.0245, 0.0161], ["O", 0.0446, 0.3262, 0.0748], ["Al", 0.6836, 0.7106, 0.292], ["O", 0.5464, 0.7029, 0.3767], ["Al", 0.7987, 0.9013, 0.5139], ["O", 0.4135, 0.7784, 0.8086], ["Hf", 0.3231, 0.0721, 0.2386], ["O", 0.8034, 0.7669, 0.383], ["O", 0.2605, 0.8501, 0.9437], ["Al", 0.1275, 0.5158, 0.7261], ["O", 0.6589, 0.0341, 0.1909], ["O", 0.5101, 0.0398, 0.757], ["O", 0.964, 0.9236, 0.5592], ["O", 0.6813, 0.805, 0.8166], ["O", 0.0912, 0.6742, 0.7942], ["O", 0.921, 0.1655, 0.6429], ["O", 0.7028, 0.179, 0.7616], ["O", 0.9085, 0.9318, 0.1927], ["O", 0.7357, 0.5483, 0.6146], ["O", 0.5602, 0.2006, 0.9393], ["Al", 0.174, 0.0978, 0.9528], ["Al", 0.8867, 0.2657, 0.1029], ["O", 0.0906, 0.3047, 0.5042], ["Al", 0.3977, 0.9433, 0.8426], ["Al", 0.3239, 0.5823, 0.5922], ["Al", 0.2942, 0.4525, 0.8995], ["Hf", 0.6746, 0.9881, 0.8149], ["Al", 0.2977, 0.8505, 0.0945], ["O", 0.3181, 0.0848, 0.887], ["O", 0.3024, 0.9469, 0.7043], ["O", 0.6624, 0.3916, 0.8409], ["Al", 0.4521, 0.0956, 0.5316], ["Al", 0.9475, 0.3091, 0.5782], ["O", 0.9787, 0.4969, 0.396], ["O", 0.5236, 0.659, 0.0098], ["O", 0.2639, 0.7213, 0.1772], ["Al", 0.5472, 0.5499, 0.1128], ["Al", 0.6362, 0.3171, 0.4755], ["O", 0.0501, 0.8392, 0.3495], ["Al", 0.018, 0.0487, 0.6802], ["O", 0.5763, 0.6153, 0.7583], ["O", 0.7877, 0.0262, 0.4165], ["O", 0.1613, 0.8163, 0.5815], ["Al", 0.4562, 0.297, 0.0244], ["O", 0.6791, 0.7887, 0.5728], ["Al", 0.5327, 0.7908, 0.5125], ["O", 0.9248, 0.7908, 0.9884], ["O", 0.4666, 0.9357, 0.5207], ["O", 0.9283, 0.6587, 0.2009], ["Al", 0.2764, 0.708, 0.859], ["Al", 0.0073, 0.385, 0.9278], ["Al", 0.9423, 0.9433, 0.9295], ["Al", 0.0459, 0.0297, 0.1868], ["Al", 0.8851, 0.5609, 0.6503], ["Al", 0.3143, 0.8647, 0.5655], ["O", 0.6965, 0.8038, 0.1581], ["O", 0.6044, 0.45, 0.3856], ["Al", 0.9577, 0.6656, 0.8968], ["Al", 0.4804, 0.5479, 0.3652], ["Al", 0.7211, 0.2614, 0.9117], ["O", 0.4094, 0.3504, 0.8676], ["O", 0.5391, 0.915, 0.9552], ["O", 0.3082, 0.3865, 0.0632], ["O", 0.9765, 0.4383, 0.6839], ["O", 0.7337, 0.2293, 0.0742], ["O", 0.1496, 0.0728, 0.5711], ["O", 0.999, 0.9131, 0.7804], ["O", 0.5538, 0.3705, 0.6217], ["O", 0.3449, 0.1337, 0.4116], ["O", 0.1415, 0.4916, 0.1948], ["O", 0.2112, 0.16, 0.1085], ["O", 0.9533, 0.6837, 0.5769], ["O", 0.8519, 0.4079, 0.1841], ["O", 0.5693, 0.392, 0.1083], ["Al", 0.7063, 0.6958, 0.7025], ["O", 0.4517, 0.1848, 0.1562], ["Hf", 0.9705, 0.6792, 0.3898], ["Al", 0.9749, 0.5094, 0.1528], ["Al", 0.5824, 0.917, 0.1096], ["O", 0.9245, 0.1483, 0.2057], ["O", 0.9736, 0.5348, 0.9862], ["Hf", 0.1569, 0.462, 0.4024], ["Al", 0.8616, 0.7931, 0.1376], ["O", 0.6744, 0.5738, 0.2092], ["O", 0.2692, 0.8959, 0.4057], ["O", 0.4254, 0.9266, 0.166], ["O", 0.1136, 0.0715, 0.3412], ["O", 0.7548, 0.9883, 0.6479], ["O", 0.8514, 0.649, 0.7815], ["O", 0.8041, 0.0142, 0.9348], ["O", 0.2965, 0.5632, 0.7567], ["O", 0.1941, 0.9377, 0.1808], ["Al", 0.1062, 0.943, 0.4623], ["Al", 0.2784, 0.5654, 0.1358], ["O", 0.1444, 0.4097, 0.8482], ["O", 0.5964, 0.1654, 0.5353], ["Al", 0.6944, 0.4113, 0.2419], ["O", 0.2718, 0.5947, 0.9764], ["Al", 0.0319, 0.7976, 0.6661], ["O", 0.4199, 0.5487, 0.2156], ["Al", 0.1868, 0.3198, 0.1524], ["Al", 0.758, 0.1462, 0.6037], ["Al", 0.2549, 0.0974, 0.7186], ["Al", 0.1984, 0.7893, 0.3078], ["O", 0.8832, 0.2914, 0.9273], ["O", 0.7904, 0.301, 0.5319], ["O", 0.3675, 0.1847, 0.645], ["O", 0.1718, 0.5307, 0.5775], ["O", 0.3599, 0.5037, 0.4572], ["Al", 0.809, 0.0437, 0.2621], ["Hf", 0.5161, 0.2348, 0.7579], ["O", 0.1597, 0.6468, 0.374], ["Al", 0.6149, 0.1877, 0.1738], ["Al", 0.5486, 0.7303, 0.8749], ["O", 0.2098, 0.3002, 0.3111]]}, "structure_after_r2scan": {"lattice_angstrom": [[11.004, -0.237, -0.053], [-0.237, 11.314, 0.203], [-0.053, 0.203, 10.783]], "sites_fractional": [["Al", 0.1821, 0.1846, 0.4439], ["O", 0.1139, 0.1295, 0.7982], ["Al", 0.6283, 0.4811, 0.7072], ["O", 0.6594, 0.2629, 0.3117], ["O", 0.3958, 0.7231, 0.5565], ["O", 0.0484, 0.0176, 0.0119], ["O", 0.0426, 0.3322, 0.0938], ["Al", 0.6746, 0.701, 0.2733], ["O", 0.5502, 0.6938, 0.3749], ["Al", 0.7984, 0.9231, 0.5278], ["O", 0.4055, 0.7851, 0.7937], ["Hf", 0.3206, 0.0613, 0.2571], ["O", 0.8175, 0.7344, 0.3309], ["O", 0.261, 0.8434, 0.9374], ["Al", 0.1256, 0.5193, 0.7297], ["O", 0.6569, 0.0331, 0.1837], ["O", 0.51, 0.0492, 0.7449], ["O", 0.9607, 0.9254, 0.5635], ["O", 0.6712, 0.8112, 0.8018], ["O", 0.0904, 0.6739, 0.7999], ["O", 0.92, 0.1693, 0.6463], ["O", 0.704, 0.1838, 0.7771], ["O", 0.9152, 0.9263, 0.1882], ["O", 0.7377, 0.5591, 0.6105], ["O", 0.5515, 0.2069, 0.9402], ["Al", 0.1723, 0.0992, 0.9538], ["Al", 0.8818, 0.2685, 0.1128], ["O", 0.0926, 0.3037, 0.5073], ["Al", 0.3948, 0.9445, 0.836], ["Al", 0.3234, 0.585, 0.5905], ["Al", 0.2959, 0.4506, 0.9033], ["Hf", 0.6699, 0.9916, 0.822], ["Al", 0.2947, 0.8603, 0.0909], ["O", 0.3124, 0.0725, 0.8865], ["O", 0.3194, 0.9693, 0.678], ["O", 0.6669, 0.3985, 0.8359], ["Al", 0.454, 0.079, 0.5677], ["Al", 0.9496, 0.3137, 0.5815], ["O", 0.9896, 0.4879, 0.3735], ["O", 0.5166, 0.6517, 0.9897], ["O", 0.2693, 0.7307, 0.1782], ["Al", 0.5418, 0.546, 0.0982], ["Al", 0.6336, 0.3177, 0.4734], ["O", 0.0521, 0.8322, 0.3607], ["Al", 0.0115, 0.0508, 0.6845], ["O", 0.5717, 0.6207, 0.7383], ["O", 0.7827, 0.008, 0.3985], ["O", 0.1643, 0.8267, 0.5904], ["Al", 0.4521, 0.2943, 0.0261], ["O", 0.6956, 0.794, 0.5565], ["Al", 0.5398, 0.7901, 0.5022], ["O", 0.9175, 0.7826, 0.9975], ["O", 0.4816, 0.9299, 0.5162], ["O", 0.9679, 0.6547, 0.1939], ["Al", 0.2725, 0.7045, 0.8597], ["Al", 0.0085, 0.3891, 0.9401], ["Al", 0.9367, 0.9315, 0.9388], ["Al", 0.0504, 0.0343, 0.1814], ["Al", 0.8838, 0.5639, 0.6607], ["Al", 0.3224, 0.8632, 0.5595], ["O", 0.6847, 0.8075, 0.1502], ["O", 0.6057, 0.4509, 0.3795], ["Al", 0.9563, 0.6633, 0.9101], ["Al", 0.4826, 0.5425, 0.3641], ["Al", 0.7174, 0.2715, 0.9177], ["O", 0.4124, 0.3612, 0.8584], ["O", 0.5312, 0.9221, 0.9488], ["O", 0.3077, 0.3654, 0.0544], ["O", 0.9728, 0.443, 0.6852], ["O", 0.7255, 0.235, 0.0826], ["O", 0.1418, 0.0747, 0.575], ["O", 0.9956, 0.911, 0.7853], ["O", 0.5556, 0.3774, 0.6153], ["O", 0.3457, 0.123, 0.4296], ["O", 0.1591, 0.4871, 0.2004], ["O", 0.1983, 0.1538, 0.1164], ["O", 0.9589, 0.6822, 0.5796], ["O", 0.8469, 0.4062, 0.1884], ["O", 0.5624, 0.3935, 0.1033], ["Al", 0.7119, 0.7023, 0.6957], ["O", 0.4476, 0.1793, 0.1652], ["Hf", 0.9802, 0.6663, 0.3898], ["Al", 0.9842, 0.5007, 0.1722], ["Al", 0.5771, 0.9176, 0.1077], ["O", 0.9231, 0.1404, 0.1985], ["O", 0.9766, 0.5308, 0.9931], ["Hf", 0.1676, 0.4567, 0.4029], ["Al", 0.8712, 0.7793, 0.1624], ["O", 0.673, 0.5714, 0.1899], ["O", 0.2735, 0.9005, 0.4007], ["O", 0.4234, 0.9305, 0.1664], ["O", 0.1189, 0.0688, 0.3422], ["O", 0.7506, 0.0046, 0.6519], ["O", 0.8488, 0.6537, 0.7878], ["O", 0.8022, 0.0029, 0.9413], ["O", 0.2946, 0.5698, 0.7581], ["O", 0.1904, 0.9337, 0.1812], ["Al", 0.1061, 0.9423, 0.4665], ["Al", 0.2783, 0.5832, 0.1434], ["O", 0.1423, 0.4111, 0.8525], ["O", 0.5941, 0.1722, 0.5506], ["Al", 0.6871, 0.4103, 0.2328], ["O", 0.2718, 0.5888, 0.9805], ["Al", 0.0312, 0.7991, 0.6721], ["O", 0.4206, 0.5489, 0.2107], ["Al", 0.1915, 0.3133, 0.1573], ["Al", 0.7538, 0.1631, 0.6212], ["Al", 0.2502, 0.1018, 0.7166], ["Al", 0.1972, 0.792, 0.3072], ["O", 0.8818, 0.2959, 0.9364], ["O", 0.79, 0.3079, 0.5373], ["O", 0.363, 0.1984, 0.6525], ["O", 0.1708, 0.5277, 0.5776], ["O", 0.3619, 0.5024, 0.4614], ["Al", 0.8106, 0.0269, 0.2445], ["Hf", 0.5138, 0.2468, 0.7555], ["O", 0.1684, 0.647, 0.3758], ["Al", 0.6099, 0.1799, 0.1851], ["Al", 0.5393, 0.7265, 0.8529], ["O", 0.2186, 0.2976, 0.3192]]}, "run_times": ["r²SCAN and HSE06 on the channel's crystal in our DFT code (8 atoms): 8 s on 16 vCPUs (Intel Xeon).", "melt and quench of the insulator on the channel with PET-MAD, 10 runs (292 atoms): 926 to 2,354 s each on 16 vCPUs (AMD EPYC, Intel Xeon).", "r²SCAN relaxation of the stack in our DFT code, 10 runs (388 atoms): 175 to 316 s each on 16 vCPUs (AMD EPYC, Intel Xeon).", "melt, quench and vibrations of the glass with PET-MAD, on its energy's gradient, 6 runs (120 atoms): 5,559 to 5,728 s each on 4 vCPUs (AMD EPYC).", "r²SCAN relaxation of the glass in our DFT code, 6 runs (120 atoms): 136 to 316 s each on 16 vCPUs (AMD EPYC, Intel Xeon).", "levels of the glass in our DFT code, once with HSE06 and twice with dielectric-dependent PBE0, 6 runs (120 atoms): 265 to 451 s each on 16 vCPUs (AMD EPYC, Intel Xeon)."]}